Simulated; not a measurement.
{"series": "Light impurities in CoSi, between the sites", "what_changes": "the guest", "about": "These values are gathered from the members' own records, and the series may have further members that aren't given here. A pair of members is compared in the methods that have both. The methods disagree on it if two put it in opposite orders, each by more than any stated margin, and it's otherwise too close to tell if one is within that margin. Signs are counted likewise. A percentage is null where the mean size is within the margin. Agreement between methods doesn't show that they're right.", "quantities": [{"quantity": "the static solution energy from the guest's element, in eV", "methods_and_checks": ["Calculated in VASP, in an ideal crystal, at r²SCAN's structures, which began from learned potentials' searches. The other methods are single points. We found no sound measurement for this sort of guest and host, so these values are unchecked."], "members": [{"member": "H", "note": "The guest's element is taken as H₂ gas. Its own record lists a doubt.", "r²SCAN": 0.88, "r²SCAN+rVV10": 0.84, "PBEsol": 0.6, "RPBE": 0.94}, {"member": "He", "note": "The guest's element is taken as He gas. Its own record lists a doubt.", "r²SCAN": 6.06, "r²SCAN+rVV10": 6.07, "PBEsol": 5.69, "RPBE": 5.78}, {"member": "B", "note": "The guest's element is taken as α-rhombohedral B. Its own record lists a doubt.", "r²SCAN": 2.96, "r²SCAN+rVV10": 2.97, "PBEsol": 2.79, "RPBE": 2.64}, {"member": "C", "note": "The guest's element is taken as diamond, which is not its standard state. Its own record lists a doubt.", "r²SCAN": 4.41, "r²SCAN+rVV10": 4.46, "PBEsol": 4.19, "RPBE": 4.0}, {"member": "N", "note": "The guest's element is taken as N₂ gas. Its own record lists a doubt.", "r²SCAN": 2.91, "PBEsol": 2.72, "RPBE": 3.1}, {"member": "O", "note": "The guest's element is taken as O₂ gas. Its own record lists a doubt.", "PBEsol": 1.17, "RPBE": 1.5}, {"member": "F", "note": "The guest's element is taken as F₂ gas. Its own record lists a doubt.", "RPBE": 2.95}, {"member": "P", "note": "The guest's element is taken as P₂ gas, which is not its standard state. In its lowest form the guest has taken a host atom's site, and pushed that atom out. Its own record lists a doubt.", "r²SCAN": 4.95, "r²SCAN+rVV10": 4.83, "PBEsol": 4.36, "RPBE": 4.62}, {"member": "S", "note": "The guest's element is taken as S₂ gas, which is not its standard state. Its own record lists a doubt.", "r²SCAN": 6.42, "r²SCAN+rVV10": 6.31, "PBEsol": 5.69, "RPBE": 5.9}, {"member": "Cl", "note": "The guest's element is taken as Cl₂ gas. Its own record lists a doubt.", "r²SCAN": 8.89, "r²SCAN+rVV10": 8.79, "PBEsol": 8.24, "RPBE": 8.4}, {"member": "Ar", "note": "The guest's element is taken as Ar gas. In its lowest form the guest has taken a host atom's site, and pushed that atom out. Its own record lists a doubt.", "r²SCAN": 14.95, "r²SCAN+rVV10": 14.9, "PBEsol": 14.03, "RPBE": 14.03}, {"member": "Br", "note": "The guest's element is taken as Br₂ gas, which is not its standard state. Its own record lists a doubt.", "r²SCAN": 11.12, "r²SCAN+rVV10": 11.04, "PBEsol": 10.23, "RPBE": 10.26}, {"member": "I", "note": "The guest's element is taken as I₂ gas, which is not its standard state. In its lowest form the guest has taken a host atom's site, and pushed that atom out. Its own record lists a doubt.", "r²SCAN": 12.28, "r²SCAN+rVV10": 12.14, "PBEsol": 11.12, "RPBE": 11.13}]}, {"quantity": "the static migration barrier in the easiest direction, in eV", "methods_and_checks": [{"for": ["H"], "about": "Calculated in VASP, in an ideal crystal, at r²SCAN's structures, which began from learned potentials' searches. The other methods are single points. A check against measurements of hydrogen in compounds had too few cases for a verdict."}, {"for": ["He", "F", "P", "S", "Cl", "Ar", "Br", "I"], "about": "Calculated in VASP, in an ideal crystal, at r²SCAN's structures, which began from learned potentials' searches. The other methods are single points. We found no sound measurement for this sort of guest and host, so these values are unchecked."}, {"for": ["B", "C", "N", "O"], "about": "Calculated in VASP, in an ideal crystal, at r²SCAN's structures, which began from learned potentials' searches. The other methods are single points. A check against measurements of B, C, N or O in compounds had too few cases for a verdict."}], "members": [{"member": "H", "note": "Its own record lists a doubt.", "r²SCAN": 0.95, "r²SCAN+rVV10": 0.97, "PBEsol": 0.99, "RPBE": 0.86}, {"member": "He", "note": "With vacancies in equilibrium, r²SCAN has at most about 10^-18 of the guests as interstitials at 400 °C. Its own record lists a doubt.", "r²SCAN": 0.27, "r²SCAN+rVV10": 0.28, "PBEsol": 0.27, "RPBE": 0.24}, {"member": "B", "note": "With vacancies in equilibrium, r²SCAN has at most about 10^-11 of the guests as interstitials at 400 °C. Its own record lists a doubt.", "r²SCAN": 1.62, "r²SCAN+rVV10": 1.66, "PBEsol": 1.59, "RPBE": 1.42}, {"member": "C", "note": "With vacancies in equilibrium, r²SCAN has at most about 10^-3 of the guests as interstitials at 400 °C. Its own record lists a doubt.", "r²SCAN": 0.63, "r²SCAN+rVV10": 0.63, "PBEsol": 0.62, "RPBE": 0.52}, {"member": "N", "note": "Its own record lists a doubt.", "r²SCAN": 1.08, "r²SCAN+rVV10": 1.09, "PBEsol": 0.98, "RPBE": 0.94}, {"member": "O", "note": "With vacancies in equilibrium, r²SCAN has at most about 10^-4 of the guests as interstitials at 400 °C. Its own record lists a doubt.", "r²SCAN": 1.08, "r²SCAN+rVV10": 1.08, "PBEsol": 0.94, "RPBE": 0.88}, {"member": "F", "note": "With vacancies in equilibrium, r²SCAN has at most about 10^-13 of the guests as interstitials at 400 °C. Its own record lists a doubt.", "PBEsol": 0.52, "RPBE": 0.51}, {"member": "P", "note": "In its lowest form the guest has taken a host atom's site, and pushed that atom out. With vacancies in equilibrium, r²SCAN has at most about 10^-40 of the guests as interstitials at 400 °C. Its own record lists a doubt.", "r²SCAN": 0.85, "r²SCAN+rVV10": 0.86, "PBEsol": 0.8, "RPBE": 0.68}, {"member": "S", "note": "With vacancies in equilibrium, r²SCAN has at most about 10^-35 of the guests as interstitials at 400 °C. Its own record lists a doubt.", "r²SCAN": 0.43, "r²SCAN+rVV10": 0.42, "PBEsol": 0.42, "RPBE": 0.37}, {"member": "Cl", "note": "With vacancies in equilibrium, r²SCAN has at most about 10^-31 of the guests as interstitials at 400 °C. Its own record lists a doubt.", "r²SCAN": 0.8, "r²SCAN+rVV10": 0.79, "PBEsol": 0.66, "RPBE": 0.67}, {"member": "Ar", "note": "In its lowest form the guest has taken a host atom's site, and pushed that atom out. With vacancies in equilibrium, r²SCAN has at most about 10^-35 of the guests as interstitials at 400 °C. Its own record lists a doubt.", "r²SCAN": 0.69, "r²SCAN+rVV10": 0.68, "RPBE": 0.69}, {"member": "Br", "note": "With vacancies in equilibrium, r²SCAN has at most about 10^-41 of the guests as interstitials at 400 °C. Its own record lists a doubt.", "r²SCAN": 1.02, "r²SCAN+rVV10": 1.02, "PBEsol": 0.99, "RPBE": 0.96}, {"member": "I", "note": "In its lowest form the guest has taken a host atom's site, and pushed that atom out. With vacancies in equilibrium, r²SCAN has at most about 10^-43 of the guests as interstitials at 400 °C. Its own record lists a doubt.", "r²SCAN": 2.69, "r²SCAN+rVV10": 2.73, "PBEsol": 2.64, "RPBE": 2.45}]}, {"quantity": "log₁₀ of a lone interstitial's diffusivity in m²/s, in the fastest direction at 400 °C, by transition-state theory with the guest's own vibrations", "methods_and_checks": [{"for": ["H"], "about": "Calculated in VASP, in an ideal crystal, at r²SCAN's structures, which began from learned potentials' searches. The other methods are single points. A check against measurements of hydrogen in compounds had too few cases for a verdict."}, {"for": ["He", "F", "P", "S", "Cl", "Ar", "Br", "I"], "about": "Calculated in VASP, in an ideal crystal, at r²SCAN's structures, which began from learned potentials' searches. The other methods are single points. We found no sound measurement for this sort of guest and host, so these values are unchecked."}, {"for": ["B", "C", "N", "O"], "about": "Calculated in VASP, in an ideal crystal, at r²SCAN's structures, which began from learned potentials' searches. The other methods are single points. A check against measurements of B, C, N or O in compounds had too few cases for a verdict."}], "members": [{"member": "H", "note": "Its own record lists a doubt.", "r²SCAN": -13.2, "r²SCAN+rVV10": -13.3, "PBEsol": -13.4, "RPBE": -12.5}, {"member": "He", "note": "With vacancies in equilibrium, r²SCAN has at most about 10^-18 of the guests as interstitials at 400 °C. Its own record lists a doubt.", "r²SCAN": -9.1, "r²SCAN+rVV10": -9.2, "PBEsol": -9.2, "RPBE": -8.7}, {"member": "B", "note": "With vacancies in equilibrium, r²SCAN has at most about 10^-11 of the guests as interstitials at 400 °C. Its own record lists a doubt.", "r²SCAN": -17.9, "r²SCAN+rVV10": -18.2, "PBEsol": -17.6, "RPBE": -16.4}, {"member": "C", "note": "With vacancies in equilibrium, r²SCAN has at most about 10^-3 of the guests as interstitials at 400 °C. Its own record lists a doubt.", "r²SCAN": -11.2, "r²SCAN+rVV10": -11.2, "PBEsol": -10.8, "RPBE": -10.5}, {"member": "N", "note": "Its own record lists a doubt.", "r²SCAN": -14.9, "r²SCAN+rVV10": -14.9, "PBEsol": -13.9, "RPBE": -13.8}, {"member": "O", "note": "With vacancies in equilibrium, r²SCAN has at most about 10^-4 of the guests as interstitials at 400 °C. Its own record lists a doubt.", "r²SCAN": -14.6, "r²SCAN+rVV10": -14.6, "PBEsol": -13.6, "RPBE": -13.2}, {"member": "F", "note": "With vacancies in equilibrium, r²SCAN has at most about 10^-13 of the guests as interstitials at 400 °C. Its own record lists a doubt.", "PBEsol": -10.4, "RPBE": -10.2}, {"member": "P", "note": "In its lowest form the guest has taken a host atom's site, and pushed that atom out. With vacancies in equilibrium, r²SCAN has at most about 10^-40 of the guests as interstitials at 400 °C. Its own record lists a doubt.", "r²SCAN": -13.3, "r²SCAN+rVV10": -13.3, "PBEsol": -12.8, "RPBE": -12.1}, {"member": "S", "note": "With vacancies in equilibrium, r²SCAN has at most about 10^-35 of the guests as interstitials at 400 °C. Its own record lists a doubt.", "r²SCAN": -10.7, "r²SCAN+rVV10": -10.7, "PBEsol": -10.6, "RPBE": -10.3}, {"member": "Cl", "note": "With vacancies in equilibrium, r²SCAN has at most about 10^-31 of the guests as interstitials at 400 °C. Its own record lists a doubt.", "r²SCAN": -12.5, "r²SCAN+rVV10": -12.6, "PBEsol": -12.0, "RPBE": -11.6}, {"member": "Ar", "note": "In its lowest form the guest has taken a host atom's site, and pushed that atom out. With vacancies in equilibrium, r²SCAN has at most about 10^-35 of the guests as interstitials at 400 °C. Its own record lists a doubt.", "r²SCAN": -12.3, "r²SCAN+rVV10": -12.2, "PBEsol": -11.7, "RPBE": -12.4}, {"member": "Br", "note": "With vacancies in equilibrium, r²SCAN has at most about 10^-41 of the guests as interstitials at 400 °C. Its own record lists a doubt.", "r²SCAN": -14.9, "r²SCAN+rVV10": -14.9, "PBEsol": -14.7, "RPBE": -14.4}, {"member": "I", "note": "In its lowest form the guest has taken a host atom's site, and pushed that atom out. With vacancies in equilibrium, r²SCAN has at most about 10^-43 of the guests as interstitials at 400 °C. Its own record lists a doubt.", "r²SCAN": -27.6, "r²SCAN+rVV10": -27.9, "PBEsol": -27.1, "RPBE": -25.8}]}]}